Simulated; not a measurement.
{"formula": "La4ZnSi", "space_group": "F-43m", "property": "magnetic ground state among collinear orders", "method": {"name": "r²SCAN", "program": "dft", "known_error": "On metals with no moment on V to Ni or in an f shell in our tests, it told rightly whether a magnet has a net moment or is an antiferromagnet in 4 of 7, gave moments to 7 of 18 that have no magnetic order, and made weak magnets' moments several times too large. Its competing phases and elements may have used any of our builds. Put on one zero, their energies agreed within 0.13 meV per atom in nine of ten, but about one magnetic run in fifty ended in another state."}, "notes": ["The moments are spins alone, and a site's is that within a sphere whose radius is about 0.4 of its atom's shortest bond.", "A label such as La1 counts that element's sites, in the structure's order."], "caution": "Some of these results are doubtful; see the notes after them.", "structure": {"cell": {"a": 14.35}, "sites": [["La", "16e", 0.1138, 0.1138, 0.1138], ["La", "24f", 0.3108, 0, 0], ["La", "24g", 0.5591, 0.25, 0.25], ["Zn", "16e", 0.3344, 0.3344, 0.3344], ["Si", "16e", 0.8956, 0.8956, 0.8956]], "relaxed_in": "r²SCAN", "starting_structure": "a calculated one from the Alexandria database"}, "values": {"magnetic_order": "ferromagnetic", "kind_of_order_is_decided_in_this_method": false, "net_moment_μB_per_formula_unit": 1.28, "magnetisation_T": 0.081, "site_moments_μB": {"La1": 0.18, "La2": 0.17, "La3": 0.1}, "spin_polarisation_at_fermi_level_percent": -7, "list_of_orders": [{"order": "parallel spins", "energy_meV_per_magnetic_atom": 0}, {"order": "spins opposed in 2/3 of the La2–La2 pairs at 3.84 Å", "energy_meV_per_magnetic_atom": 1.6}, {"order": "no moments", "energy_meV_per_magnetic_atom": 7.3}]}, "ground_state": {"method": "r²SCAN", "program": "dft", "energy_above_hull_meV_per_atom": 106}, "notes_on_the_results": {"notes": ["By their coarse meshes of k-points, the list's energies can be several meV off.", "The polarisation is averaged over about 0.1 eV, and is negative since it favours the minority spin.", "The magnetic order is undecided, since the lowest states are too close to rank with confidence. One of them has opposed spins and no net moment, and the values are for another. DFT often gives a metal weak moments that the real one lacks, so this one's may not be real.", "This is the lowest state found from 46 collinear starts. The list's distances and energies, per La, are from rougher runs with fewer k-points, on the structure relaxed from parallel spins. With the full k-points, and relaxed only where that promised a gain, the best other state lies 1.0 meV per La higher."]}}